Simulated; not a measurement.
{"formula": "LiLaNp2O8", "space_group": "Cmmm", "property": "effective masses", "method": {"name": "r²SCAN without spin–orbit coupling or phonons, as the bare bands' conductivity masses, averaged over each edge's carriers at 300 K", "program": "The DFT code and BoltzTraP2 26.3.1"}, "notes": ["A carrier's mass is the harmonic mean over directions.", "The distance to the next band is the least at one k-point, among the states within 0.1 eV of the edge.", "The moments are held in their order, which a real crystal may have lost at 300 K. Another order, even of nearly the same energy, can halve or double a heavy mass.", "Values are capped at 50 mₑ. A heavier mass is only rough, and the interpolation's noise can make it far too light.", "In reality an actinide's 5f bands are much changed by spin–orbit coupling and by correlation, which are left out, so the figures for any edge that is made of them are only a rough guide.", "Coordinates of k are in the reciprocal axes of the conventional cell.", "The remaining notes are on the crystal's structure and ground state.", "A partly filled 5f shell has several states in r²SCAN, and a calculation can end in one that is up to 0.1 eV per atom above the lowest, with another gap and another ranking of the magnetic orders.", "The ground state's moments on neptunium are the spins alone, without the orbital moments that spin–orbit coupling brings. The real moments on neptunium, and their order, may be quite different, or they may vanish.", "r²SCAN puts the filled 5f levels of neptunium too high and the empty ones too low, so the real gap may be much wider than r²SCAN's, as it was by 1.5 to 2 eV in our tests of three dioxides.", "With spin–orbit coupling a gap in r²SCAN is usually too narrow, so it needn't be nearer the real one than the gap without.", "r²SCAN can choose the wrong magnetic order, or give one to a crystal that really has none."], "caution": "Some of these results are doubtful; see the notes after them.", "values": {"electron_mass_mₑ": 6.2, "electron_masses_by_direction_mₑ": {"along c": 2.2, "along b": "over 50", "along a": "over 50"}, "electron_density_of_states_mass_mₑ": 20, "effective_density_of_conduction_states_at_300_K_per_cm3": 2.2e+21, "conduction_bottom_at": "zone-boundary point k = (0, 1, 0)", "distance_to_the_next_conduction_band_of_its_spin_eV": 0.0, "hole_mass_mₑ": 35, "hole_masses_by_direction_mₑ": {"along a": 21, "along b": 36, "along c": "over 50"}, "hole_density_of_states_mass_mₑ": 16, "effective_density_of_valence_states_at_300_K_per_cm3": 1.5e+21, "valence_top_at": "Γ", "distance_to_the_next_valence_band_of_its_spin_eV": 0.51}, "structure": {"cell": {"a": 6.865, "b": 7.362, "c": 6.994}, "sites": [["Li", "2a", 0, 0, 0], ["La", "2d", 0, 0, 0.5], ["Np", "4l", 0, 0.5, 0.2409], ["O", "4i", 0, 0.3268, 0], ["O", "4j", 0, 0.3258, 0.5], ["O", "8o", 0.2208, 0, 0.2348]], "relaxed_in": "r²SCAN", "starting_structure": "a calculated one from the Alexandria database"}, "ground_state": {"method": "r²SCAN", "program": "dft", "energy_above_hull_meV_per_atom": 55, "magnetic_order": "antiferromagnetic"}, "notes_on_the_results": {"notes": ["The conduction band comes within 0.02 eV of its bottom at Γ too.", "Electrons, whose edge lies at the zone-boundary point k = (0, 1, 0): 2.16 mₑ along c, 68 along b and 340 along a, with a harmonic mean of 6.25. Their band comes within 0.02 eV of that edge at Γ, where the gap counts as direct. Their density-of-states mass, with all bands and valleys, is 19.9 mₑ. At the edge's own wavevector, the next band of its spin lies 0.04 eV higher. Among the states within 0.1 eV of the edge, that vertical distance falls to zero.", "Holes, whose edge lies at Γ: 20.9 mₑ along a, 36.2 along b and 100 along c, with a harmonic mean of 35.3. Their density-of-states mass, with all bands and valleys, is 15.6 mₑ. At the edge's own wavevector, the next band of its spin lies 0.67 eV lower. Among the states within 0.1 eV of the edge, that vertical distance falls to about 0.51 eV.", "The gap of these bands, 1.53 eV, is well under HSE06's, 3.36, so their edges may be other states than the real ones, or have other shapes."], "on_the_method": {"known_error": "We have no test on magnets or on bands as narrow as its electrons' and holes', whose masses depend strongly on the functional, and whose real carriers often hop as small polarons."}}, "run_times": {"this_property": ["r²SCAN single point with band energies, 4 runs (12 atoms, 216 k-points, spin-polarised): from 46 s (bands at 62 k-points) to 1.9 min (bands at 286 k-points) on 16 vCPUs (Intel Xeon), summing to 5.8 min.", "BoltzTraP2, band interpolation and Boltzmann transport (12 atoms, 8 bands, 316 irreducible k-points): 7 s on 4 vCPUs (AMD EPYC).", "Together these used 93 vCPU-minutes."]}}